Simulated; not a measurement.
{"material": "amorphous SiO₂/largely crystalline HfO₂ with an oxide layer of 75% Tc and 25% Ge", "family": "dipole layers between amorphous silica and largely crystalline hafnia", "design": {"dopant": "Ge", "codopant": "Tc", "share": 75}, "added_cations_1e14_per_cm2": {"Ge": 1.81, "Tc": 5.44}, "method": "Learned potentials made this structure. NEP89 quenched the two films, and PET-MAD relaxed them, and then, with every mass set to 25 u, melted the middle of the stack at 5000 K, held it at 3200 K for 4.5 ps, cooled it to 1400 K in 9 ps and then to 100 K, and relaxed it. r²SCAN at 500 eV (PAW, Γ point, dipole correction) then relaxed it for up to 12 steps, towards 0.12 eV/Å. Atoms tagged 0 stayed where the potentials put them, and those tagged 2 moved as one body. The undoped stacks' and crystalline oxides' values were calculated beforehand in the DFT code, with the same PAW files. A threshold shift is the vacuum step of a blank, which is the same stack with a layer of HfO₂, less this stack's. In trials with Tc alone, no chain of bonds joined the silica to the hafnia in 8 of 11 cells. The shift of such a cell is that of two separate faces with the oxide between them, and not of a bonded gate stack.", "check_against_measurements": "This method missed its check: for six elements, differences between mean shifts were 0.32 V off, where 0.25 was allowed and predicting no change gives 0.44. That supports a large change's direction, and not its size. The other quantities are unchecked. No measured shift was compared for Ge. No measured shift was compared for Tc.", "limits": "There is no silicon channel, gate metal or fixed charge, and the layer was put at the interface by hand. The potentials have no explicit long-range electrostatics. PET-MAD's energies favour large dipoles more than r²SCAN's do, so it probably exaggerates differences between layers. The slab's free faces can set its gap. The melt's height is fixed by an assumed volume for each oxide, which the added thickness mostly repeats.", "note": "This is one small glass. Its step scatters from glass to glass by 0.6 to 1.2 V, depending on the layer, so only the mean of many is a prediction. A state's shares are as the DFT code divides it among the atoms, and another division would give other shares.", "zero_of_the_shifts": "The blank only adds HfO₂ to HfO₂, which should shift nothing, yet its vacuum step lies 0.26 ± 0.05 V from that of the stack with no layer, for an unknown cause. So the zero of these shifts is unsure by about that much, and those from the blank were mostly more negative than the measured ones.", "left_out_of_the_mean_because": "the gap was under 0.2 eV", "r2SCAN": {"vacuum_step_hafnia_less_silica_eV": -1.413, "slab_gap_eV": 0.002, "highest_filled_state_shares": {"Si": 0.0, "O": 0.99, "Hf": 0.0, "Ge": 0.0, "Tc": 0.01}, "lowest_empty_state_shares": {"Si": 0.0, "O": 0.99, "Hf": 0.0, "Ge": 0.0, "Tc": 0.01}, "threshold_shift_V": -0.188, "largest_force_left_eV_per_angstrom": 0.082, "dopants": {"Ge": {"effective_coordination_number": 3.25, "oxygen_bond_angstrom": 1.876, "share_of_its_oxygens_on_Si": 0.29, "share_of_its_oxygens_on_Hf": 0.71}, "Tc": {"effective_coordination_number": 3.94, "oxygen_bond_angstrom": 1.741, "share_of_its_oxygens_on_Si": 0.0, "share_of_its_oxygens_on_Hf": 0.43}}, "Si_O_Si_bridges": 47, "oxygens_on_one_Si": 2, "O_O_bonds": 1}, "structure_from_the_learned_potentials": {"cell_angstrom": [10.5, 10.5, 32.0], "elements": "Si Si Si Si O Si O O O O O O O O Si O Si O O O O Si Si O Si O Si Si O Si O Si O O Si O O Si Si O Si O O O Si O Si O O O O O O O O Si O O O Si O O O O O O Si O O O Si O O O O Hf Hf Hf O O Hf O Hf O Hf O O Hf O O Hf Hf O O Hf Hf O O Hf Hf O O O O Hf O O Hf O Hf O O Hf O O O O O O O Hf O O O O Hf Hf O O O O O Hf Hf O O O O O O O O Hf Hf O O O O O O O O O Ge Tc O Ge O Tc O O O O Tc O O Tc O O O Tc O Tc O O O O", "tags": "101101010100101010011001100100000010100100011100110111110010110101011110122222222111122111122121111111221112212121212212111211212211122212122222111111111111111111111111111111111", "positions_angstrom": [[3.659, 0.222, 11.915], [0.029, 0.477, 6.453], [4.924, 2.79, 12.256], [1.348, 1.034, 10.069], [0.359, 4.674, 5.813], [9.522, 2.547, 11.201], [9.82, 3.483, 7.836], [9.117, 1.145, 11.888], [0.684, 6.24, 8.023], [6.898, 10.344, 11.947], [0.181, 1.954, 5.801], [3.672, 9.9, 8.105], [10.155, 7.57, 10.24], [10.15, 7.222, 5.824], [4.354, 4.05, 9.693], [7.643, 7.976, 5.902], [10.289, 6.19, 9.377], [6.54, 6.491, 7.7], [8.519, 3.264, 5.533], [4.553, 10.369, 10.55], [1.229, 8.107, 12.312], [5.299, 6.483, 8.712], [2.772, 0.63, 7.503], [4.197, 4.142, 12.782], [8.445, 10.164, 11.638], [7.267, 3.893, 7.755], [9.726, 9.904, 8.974], [3.096, 5.099, 12.042], [4.418, 3.445, 8.204], [9.18, 8.419, 6.329], [9.658, 9.838, 5.653], [4.358, 3.107, 6.634], [4.987, 6.878, 5.622], [2.139, 1.494, 8.731], [0.167, 4.988, 12.05], [1.559, 10.446, 6.661], [3.494, 9.313, 12.688], [0.732, 6.16, 6.393], [6.57, 6.749, 6.112], [5.227, 8.012, 9.3], [3.713, 6.039, 6.284], [9.44, 8.628, 7.948], [3.912, 6.239, 7.888], [4.584, 2.755, 10.627], [4.105, 9.164, 9.506], [3.468, 6.667, 12.239], [8.556, 4.02, 8.71], [9.779, 0.637, 7.897], [4.256, 1.405, 12.824], [9.878, 6.321, 12.548], [2.232, 6.563, 5.892], [0.384, 2.262, 10.389], [5.466, 5.266, 9.762], [9.237, 8.944, 12.344], [8.473, 3.145, 10.081], [10.224, 7.762, 11.872], [7.074, 5.351, 5.462], [8.817, 5.601, 9.033], [9.784, 3.671, 12.332], [9.993, 3.36, 6.224], [0.419, 5.146, 10.446], [2.244, 0.766, 11.368], [3.708, 4.437, 5.936], [0.612, 10.102, 9.789], [3.584, 1.677, 6.545], [1.642, 4.838, 12.701], [7.146, 3.866, 6.13], [3.077, 4.742, 10.438], [2.895, 8.404, 10.291], [5.602, 3.159, 17.012], [2.776, 8.089, 11.896], [5.812, 2.971, 5.9], [2.27, 2.782, 15.628], [0.745, 6.572, 26.485], [7.748, 6.572, 26.478], [4.248, 10.453, 25.008], [5.997, 2.618, 26.108], [7.747, 10.455, 25.009], [5.997, 4.088, 24.715], [9.499, 6.617, 24.523], [9.496, 2.617, 26.115], [4.288, 7.943, 22.812], [2.45, 6.968, 22.452], [9.098, 8.172, 20.661], [0.52, 9.297, 20.866], [5.998, 6.616, 24.522], [9.498, 4.088, 24.724], [4.048, 4.197, 21.02], [0.945, 7.874, 19.286], [4.279, 0.159, 22.888], [5.604, 6.272, 19.102], [7.748, 5.203, 25.005], [7.743, 3.765, 26.535], [9.721, 5.493, 20.901], [0.748, 5.205, 25.011], [8.011, 4.354, 20.813], [9.684, 2.998, 20.816], [4.535, 9.75, 19.092], [2.553, 1.593, 22.363], [4.35, 9.285, 21.267], [2.414, 5.576, 20.977], [5.999, 5.041, 21.034], [2.494, 1.368, 24.526], [2.496, 9.341, 24.724], [9.524, 1.652, 22.364], [0.768, 2.759, 22.788], [3.363, 0.615, 20.688], [0.745, 10.455, 25.011], [5.999, 1.365, 24.525], [5.908, 6.627, 22.415], [2.493, 6.619, 24.527], [2.484, 8.604, 21.132], [4.247, 5.204, 25.007], [5.433, 7.599, 20.639], [4.249, 6.57, 26.481], [4.323, 2.735, 22.579], [9.496, 9.34, 24.719], [4.248, 3.763, 26.534], [0.871, 0.238, 22.499], [5.998, 9.337, 24.718], [5.956, 1.527, 22.351], [7.587, 8.065, 22.579], [7.582, 2.719, 22.121], [0.747, 1.323, 26.486], [0.732, 5.51, 22.934], [9.4, 6.81, 22.396], [2.497, 2.617, 26.111], [3.728, 7.236, 18.462], [7.746, 9.014, 26.536], [0.744, 9.015, 26.536], [7.797, 5.476, 22.785], [1.582, 5.485, 17.983], [0.805, 4.203, 21.356], [2.496, 7.868, 26.112], [4.248, 9.012, 26.535], [0.747, 3.765, 26.538], [0.532, 7.997, 22.469], [7.747, 1.322, 26.485], [4.189, 5.445, 22.814], [4.246, 1.321, 26.48], [2.497, 4.09, 24.722], [9.496, 1.368, 24.529], [5.998, 7.866, 26.108], [9.496, 7.866, 26.109], [6.868, 8.141, 18.202], [0.945, 0.333, 19.483], [0.361, 0.621, 16.721], [9.181, 6.75, 17.496], [3.765, 4.897, 15.733], [1.195, 2.895, 15.105], [2.381, 2.998, 20.84], [4.404, 4.742, 19.142], [6.31, 10.256, 21.086], [7.865, 9.546, 21.619], [8.478, 7.732, 18.655], [9.257, 0.064, 21.059], [6.551, 1.277, 10.723], [8.828, 1.377, 18.525], [0.08, 1.261, 18.242], [6.494, 2.54, 12.194], [7.791, 0.298, 22.974], [8.519, 9.948, 10.009], [9.289, 9.226, 18.448], [2.014, 7.102, 18.099], [6.133, 1.001, 18.126], [8.016, 2.37, 16.226], [4.499, 1.003, 19.151], [3.402, 1.66, 18.095], [1.729, 7.838, 16.621], [5.303, 2.221, 20.325], [5.388, 4.641, 16.083], [6.041, 5.957, 17.058], [7.309, 2.323, 17.729], [7.55, 3.656, 18.916], [7.653, 6.23, 19.649], [6.265, 4.516, 14.661], [0.677, 2.828, 18.229]]}, "structure_after_r2SCAN": {"cell_angstrom": [10.5, 10.5, 32.0], "elements": "Si Si Si Si O Si O O O O O O O O Si O Si O O O O Si Si O Si O Si Si O Si O Si O O Si O O Si Si O Si O O O Si O Si O O O O O O O O Si O O O Si O O O O O O Si O O O Si O O O O Hf Hf Hf O O Hf O Hf O Hf O O Hf O O Hf Hf O O Hf Hf O O Hf Hf O O O O Hf O O Hf O Hf O O Hf O O O O O O O Hf O O O O Hf Hf O O O O O Hf Hf O O O O O O O O Hf Hf O O O O O O O O O Ge Tc O Ge O Tc O O O O Tc O O Tc O O O Tc O Tc O O O O", "tags": "101101010100101010011001100100000010100100011100110111110010110101011110122222222111122111122121111111221112212121212212111211212211122212122222111111111111111111111111111111111", "positions_angstrom": [[3.651, 0.213, 11.911], [0.029, 0.477, 6.453], [4.916, 2.783, 12.256], [1.344, 1.034, 10.066], [0.359, 4.674, 5.813], [9.52, 2.547, 11.2], [9.82, 3.483, 7.836], [9.108, 1.145, 11.88], [0.684, 6.24, 8.023], [6.896, 10.348, 11.946], [0.181, 1.954, 5.801], [3.672, 9.9, 8.105], [10.155, 7.567, 10.241], [10.15, 7.222, 5.824], [4.353, 4.053, 9.691], [7.643, 7.976, 5.902], [10.291, 6.186, 9.377], [6.54, 6.491, 7.7], [8.519, 3.264, 5.533], [4.543, 10.358, 10.55], [1.226, 8.101, 12.31], [5.299, 6.483, 8.712], [2.772, 0.63, 7.503], [4.2, 4.137, 12.797], [8.439, 10.16, 11.637], [7.267, 3.893, 7.755], [9.726, 9.904, 8.974], [3.098, 5.091, 12.05], [4.418, 3.445, 8.204], [9.18, 8.419, 6.329], [9.658, 9.838, 5.653], [4.358, 3.107, 6.634], [4.987, 6.878, 5.622], [2.139, 1.494, 8.731], [0.166, 4.983, 12.053], [1.559, 10.446, 6.661], [3.489, 9.306, 12.69], [0.732, 6.16, 6.393], [6.57, 6.749, 6.112], [5.224, 8.013, 9.299], [3.713, 6.039, 6.284], [9.44, 8.628, 7.948], [3.912, 6.239, 7.888], [4.585, 2.759, 10.628], [4.098, 9.159, 9.505], [3.464, 6.66, 12.238], [8.556, 4.02, 8.71], [9.779, 0.637, 7.897], [4.244, 1.399, 12.817], [9.878, 6.316, 12.551], [2.232, 6.563, 5.892], [0.378, 2.259, 10.388], [5.465, 5.265, 9.763], [9.234, 8.941, 12.341], [8.473, 3.15, 10.084], [10.221, 7.755, 11.872], [7.074, 5.351, 5.462], [8.817, 5.601, 9.033], [9.786, 3.664, 12.334], [9.993, 3.36, 6.224], [0.418, 5.142, 10.448], [2.24, 0.763, 11.364], [3.708, 4.437, 5.936], [0.61, 10.101, 9.788], [3.584, 1.677, 6.545], [1.641, 4.828, 12.7], [7.146, 3.866, 6.13], [3.076, 4.733, 10.446], [2.887, 8.399, 10.291], [5.878, 3.357, 16.946], [2.772, 8.081, 11.896], [5.812, 2.971, 5.9], [2.772, 2.459, 15.442], [0.905, 6.636, 26.66], [7.908, 6.635, 26.653], [4.408, 10.517, 25.182], [6.157, 2.681, 26.283], [7.908, 10.518, 25.184], [6.157, 4.152, 24.89], [9.66, 6.68, 24.697], [9.657, 2.681, 26.289], [4.446, 8.008, 22.987], [2.607, 7.03, 22.626], [9.282, 8.188, 20.802], [0.678, 9.338, 21.006], [6.159, 6.679, 24.697], [9.658, 4.152, 24.898], [4.198, 4.277, 21.17], [1.153, 8.018, 19.362], [4.449, 0.215, 23.084], [5.786, 6.367, 19.262], [7.908, 5.266, 25.18], [7.904, 3.829, 26.71], [9.873, 5.523, 21.068], [0.908, 5.268, 25.185], [8.167, 4.382, 20.924], [9.859, 3.025, 20.982], [4.675, 9.822, 19.247], [2.737, 1.636, 22.515], [4.491, 9.351, 21.438], [2.563, 5.645, 21.157], [6.176, 5.086, 21.214], [2.654, 1.432, 24.7], [2.656, 9.405, 24.899], [9.705, 1.697, 22.528], [0.926, 2.814, 22.972], [3.582, 0.682, 20.881], [0.906, 10.519, 25.185], [6.159, 1.429, 24.7], [6.066, 6.673, 22.587], [2.654, 6.683, 24.702], [2.636, 8.656, 21.305], [4.408, 5.267, 25.181], [5.586, 7.65, 20.821], [4.409, 6.634, 26.655], [4.494, 2.801, 22.742], [9.656, 9.403, 24.894], [4.408, 3.826, 26.708], [1.024, 0.3, 22.663], [6.158, 9.401, 24.893], [6.109, 1.596, 22.539], [7.749, 8.129, 22.725], [7.737, 2.766, 22.267], [0.907, 1.386, 26.66], [0.883, 5.571, 23.109], [9.556, 6.848, 22.556], [2.657, 2.68, 26.285], [3.917, 7.35, 18.608], [7.906, 9.077, 26.71], [0.904, 9.078, 26.711], [7.954, 5.546, 22.97], [1.779, 5.592, 18.13], [0.962, 4.245, 21.541], [2.656, 7.931, 26.287], [4.408, 9.076, 26.709], [0.908, 3.829, 26.713], [0.679, 8.052, 22.619], [7.908, 1.386, 26.659], [4.349, 5.507, 22.984], [4.407, 1.384, 26.654], [2.658, 4.153, 24.896], [9.657, 1.432, 24.703], [6.158, 7.929, 26.283], [9.656, 7.93, 26.283], [7.016, 8.264, 18.429], [1.096, 0.456, 19.716], [0.765, 0.692, 16.908], [9.294, 6.86, 17.631], [3.949, 5.077, 15.779], [1.68, 2.695, 14.989], [2.548, 3.063, 21.029], [4.572, 4.854, 19.31], [6.457, 10.339, 21.24], [8.004, 9.62, 21.79], [8.635, 7.828, 18.826], [9.413, 0.091, 21.24], [6.568, 1.291, 10.741], [9.118, 1.501, 18.507], [0.374, 1.374, 18.383], [6.485, 2.54, 12.215], [7.941, 0.355, 23.149], [8.52, 9.945, 10.009], [9.466, 9.308, 18.632], [2.218, 7.204, 18.198], [6.287, 1.192, 18.217], [8.262, 2.479, 16.205], [4.798, 1.064, 19.277], [3.588, 1.672, 18.302], [1.985, 7.89, 16.689], [5.453, 2.306, 20.468], [5.581, 4.876, 16.109], [6.162, 6.138, 17.184], [7.568, 2.472, 17.702], [7.704, 3.674, 19.06], [7.822, 6.28, 19.786], [6.454, 4.912, 14.684], [1.001, 2.928, 18.408]]}, "run_times": ["melt and quench of 2 cells with the learned potential PET-MAD, 64 runs (177 atoms): 2,318 to 9,558 s each on 4 vCPUs (AMD EPYC, Intel Xeon).", "r²SCAN relaxation, 124 runs (177 atoms): 171 to 2,116 s each on 16 vCPUs (AMD EPYC, Intel Xeon).", "HSE06 single point, 3 runs (177 atoms): 938 to 993 s each on 16 vCPUs (AMD EPYC)."]}